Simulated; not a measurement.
{"formula": "Y6PdBi2", "space_group": "P-62m", "property": "Bader charges", "method": {"name": "r²SCAN+rVV10, with Bader's analysis of the density", "program": "our DFT code", "known_error": "In our tests on over 100 crystals, our DFT code's and VASP's mean charges of an element differed by 0.01 e in the median, and by about 0.3 e at most, in perchlorates, where our DFT code's match a calculation with all the electrons."}, "notes": ["A Bader charge is not an oxidation state: in a salt it's usually smaller, and in an alloy it also counts how the atoms share the space.", "Our own script averages the atoms' charges, and gives any maximum of the density on a bond between two like atoms of a non-metal or metalloid to those atoms.", "Electrons between the atoms, as in an electride, count as an atom's unless the density has a maximum there.", "The values leave out spin–orbit coupling.", "The remaining notes are on the crystal's structure and ground state.", "r²SCAN+rVV10 can give a metal moments that are too large, or that the real one lacks, and can choose the wrong order."], "values": {"mean_charges_e": {"Y": 1.24, "Pd": -3.15, "Bi": -2.15}, "mean_basin_volumes_Å3": {"Y": 20.8, "Pd": 40.5, "Bi": 44.5}}, "structure": {"cell": {"a": 8.427, "c": 4.138}, "sites": [["Y", "3f", 0.4033, 0, 0], ["Y", "3g", 0.759, 0, 0.5], ["Pd", "1a", 0, 0, 0], ["Bi", "2d", "1/3", "2/3", 0.5]], "relaxed_in": "r²SCAN+rVV10", "starting_structure": "a calculated one from the Alexandria database"}, "ground_state": {"method": "r²SCAN+rVV10", "program": "our DFT code", "energy_above_hull_meV_per_atom": 0, "magnetic_order": "ferromagnetic"}, "run_times": {"this_property": ["Our DFT code, r²SCAN+rVV10 single point with Bader charges (9 atoms, 432 k-points, spin-polarised): 50 s on 16 vCPUs (AMD EPYC)."]}}